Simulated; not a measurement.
{"formula": "Sr6SeS5", "space_group": "C2/m", "property": "point defect", "of": {"defect": "Se vacancy"}, "method": {"name": "r²SCAN+rVV10 supercell at one k-point, searched from several starting structures in PBEsol, corrected for its size, and set against HSE06's band edges", "program": "VASP 6.6.1, with our DFT code for the band edges and the permittivity, and pydefect 0.10.1 for the correction", "known_error": "Seven anion vacancies' levels were 0.6 eV from measured ones on average; formation energies were 0.5 eV off for Schottky and Frenkel pairs, nearly all in halides, and a like calculation of neutral oxygen vacancies was 0.8 eV off."}, "notes": ["Charges from +2 to 0 were calculated, in a supercell of 48 atoms whose images lie 11.3 Å apart. There, at one mean-value k-point, away from Γ, VASP relaxed six defect structures with PBEsol, and then, with r²SCAN+rVV10, the best at each charge that the defect held. A relaxation stops, often at its first step in the second functional, once it is predicted to gain under 4 meV more in the first or 8 meV in the second, and that gain is counted. One that runs out of steps may have up to 50 meV left. The size correction (after Kumagai and Oba) uses a static permittivity of 10.3.", "The remaining notes are on the crystal's structure and ground state.", "The gap in r²SCAN+rVV10 is typically 20 to 30% too narrow, by our tests."], "caution": "Some of these results are doubtful; see the notes after them.", "values": {"host_band_gap_eV": 3.35, "stable_charges": [2, 1, 0], "further_charges_may_be_stable": true, "transition_levels": [{"charges": "+2/+1", "above_valence_band_eV": 1.52, "below_conduction_band_eV": 1.83}, {"charges": "+1/0", "above_valence_band_eV": 2.83, "below_conduction_band_eV": 0.52}], "formation_energy_with_fermi_level_at_valence_band_top_eV": {"+2": -3.91, "+1": -2.39, "0": 0.44}, "formation_energy_with_fermi_level_in_mid_gap_eV": -0.71, "growth_for_these_energies": {"favours_the_defect": "most", "chemical_potentials_from_elements_at_0_K_eV": {"Se": -4.78}, "in_equilibrium_with": ["elemental Sr", "solid SrSe from the Materials Project"]}, "opposite_growth": {"chemical_potentials_from_elements_at_0_K_eV": {"Se": 0.0}, "in_equilibrium_with": ["elemental Se"], "adds_to_formation_energy_eV": 4.77}, "unpaired_electrons": {"+2": 0, "+1": 1, "0": 0}, "capture_of_a_carrier": {"charge_before": 2, "captures": "electron", "zero_phonon_line_eV": 1.83, "relaxation_energy_eV": 0.51, "mean_phonon_energy_meV": 23, "huang_rhys_factor": 22.5, "classical_barrier_to_nonradiative_capture_eV": 0.86, "emission_peak_if_radiative_eV": 1.33, "emission_width_at_300_K_eV": 0.39}}, "structure": {"cell": {"a": 7.416, "b": 12.844, "c": 7.414, "beta": 109.48}, "sites": [["Sr", "4i", 0.2543, 0, 0.7466], ["Sr", "8j", 0.2464, 0.3306, 0.7477], ["Se", "2a", 0, 0, 0], ["S", "2d", 0, 0.5, 0.5], ["S", "4g", 0, 0.3333, 0], ["S", "4h", 0, 0.1659, 0.5]], "relaxed_in": "r²SCAN+rVV10", "starting_structure": "a calculated one from the Alexandria database"}, "ground_state": {"method": "r²SCAN+rVV10", "program": "our DFT code", "energy_above_hull_meV_per_atom": 4, "magnetic_order": "none"}, "notes_on_the_results": {"notes": ["Aligned by the mean electrostatic potential, HSE06's valence-band top lies 0.38 eV below r²SCAN+rVV10's, and its conduction-band bottom 0.21 eV above r²SCAN+rVV10's, whose gap is 2.76 eV with the supercell's settings. Unless it is said below, a deep level stays put while those edges move, so its depth changes by that edge's shift.", "At a charge of +2, its 6 nearest Sr (at first 3.07 Å away) move about 0.15 Å outwards. At a charge of +1, with one unpaired electron and 59% of the atoms' spin on six Sr, its 6 nearest Sr (at first 3.07 Å away) move about 0.05 Å outwards. At a charge of 0, its 6 nearest Sr (at first 3.07 Å away) move about 0.05 Å inwards.", "These energies put the crystal 4 meV per atom above its competing phases of other formulas, which is within the functional's error, so it is taken as level with them, which narrows the chemical potentials' range or fixes them.", "At a charge of +2 the defect can capture an electron from the conduction-band bottom, which frees 1.83 eV. The atoms then move, by 3.2 amu^½ Å in mass-weighted distance, and give 0.51 eV to phonons, so the emission peaks at 1.33 eV. Of that relaxation, 0.24 eV is the correction for the cell's size, mostly for the ions' polarisation beyond it. The motion and its forces are only those within the cell. By the forces that set off that motion, the phonons' mean energy is 23 meV, and so the Huang–Rhys factor is 23. That makes the band 0.25 eV wide at half its height in the cold, and 0.39 eV at 300 K. The two states' parabolas cross 0.86 eV up, which is the classical barrier to capture without light. Any error in HSE06's gap passes into these energies. Stiff modes rule the phonons' mean energy, so the Huang–Rhys factor is a lower bound. In our tests in GaN, this method's emission peaks were 0.15 to 0.9 eV too low.", "No run was made at a negative charge, since the search stops where PBEsol shows no level of the defect's own for more electrons, so such a state isn't ruled out.", "With the Fermi level less than 2.39 eV above the valence-band top its energy is below zero, so it would form until it had pushed the Fermi level back.", "HSE06 often makes so wide a gap too narrow, by a few tenths of an eV or, in the widest, by over 2 eV, so levels may lie further from one edge or both than is given, and one just inside the true gap may be missed. The edges' error also passes into the formation energies of charged states, and of those with a shallow or localised carrier."]}, "run_times": {"this_property": ["Our DFT code, r²SCAN single point, 2 runs (12 atoms): 9 s (3×3×3 k-mesh) and 21 s (5×5×5 k-mesh) on 4 vCPUs (AMD EPYC).", "Our DFT code, r²SCAN single point with band energies (12 atoms, 3×3×3 k-mesh, bands at 77 k-points): 9 s on 16 vCPUs (AMD EPYC).", "Our DFT code, r²SCAN single point with band energies, 2 runs (12 atoms, 3×3×3 k-mesh): 11 s (bands at 17 k-points) and 13 s (bands at 18 k-points) on 4 vCPUs (AMD EPYC).", "Our DFT code, HSE06 single point with band energies, 2 runs (12 atoms, 3×3×3 k-mesh): 45 s (bands at 3 k-points) and 54 s (bands at 1 k-point) on 16 vCPUs (AMD EPYC).", "Our DFT code, r²SCAN single point with band energies (12 atoms, 4×4×4 k-mesh, bands at 4 k-points): 11 s on 4 vCPUs (AMD EPYC).", "Our DFT code, r²SCAN DFPT Γ-point phonons, permittivity and Born charges with their ground state (12 atoms, 3×3×3 k-mesh, further k-points of its own for the field's response): 36 s on 16 vCPUs (AMD EPYC).", "pydefect, finite-size charge corrections, 8 runs: 2 s each on 4 vCPUs, summing to 16 s.", "Its runs, timed or not, include those on the perfect crystal, and any on an element, but not those behind its hull of competing phases."]}}